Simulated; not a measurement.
{"formula": "NH4AmHP3O10", "space_group": "P-1", "property": "Bader charges", "method": {"name": "r²SCAN+rVV10, with Bader's analysis of the density", "program": "our DFT code", "known_error": "In our tests on over 100 crystals, our DFT code's and VASP's mean charges of an element differed by 0.01 e in the median, and by about 0.3 e at most, in perchlorates, where our DFT code's match a calculation with all the electrons."}, "notes": ["Sites are numbered by element in the order of the structure's list, and are given only where an element's atoms differ by 0.05 e or more.", "A Bader charge is not an oxidation state: in a salt it's usually smaller, and in an alloy it also counts how the atoms share the space.", "Our own script averages the atoms' charges, and gives any maximum of the density on a bond between two like atoms of a non-metal or metalloid to those atoms.", "The values leave out spin–orbit coupling.", "The remaining notes are on the crystal's structure and ground state.", "Nearly all the compounds of Am from which the hull is built are copies of like elements' compounds, so a missing competing phase is likelier than usual.", "A partly filled 5f shell has several states in r²SCAN, and a calculation can end in one that is up to 0.1 eV per atom above the lowest, with another gap and another ranking of the magnetic orders. In our tests against measurement, r²SCAN bound trivalent americium too weakly, by about 0.8 eV for each Am atom, and tetravalent by 0.4. So it can make americium divalent where it really isn't.", "The ground state's moments on americium are the spins alone, without the orbital moments that spin–orbit coupling brings. In trivalent americium, the usual kind, the orbital moment cancels the spin, so americium may really have no moment.", "r²SCAN puts the filled 5f levels of americium too high and the empty ones too low, so the real gap may be much wider than r²SCAN's, as it was by 1.5 to 2 eV in our tests of three dioxides.", "The ground state's two gaps alone don't show whether spin–orbit coupling has inverted the bands.", "With spin–orbit coupling a gap in r²SCAN+rVV10 is usually too narrow, unless the bands are inverted, so it needn't be nearer the real one than the gap without.", "r²SCAN+rVV10 can choose the wrong magnetic order, or give one to a crystal that really has none."], "caution": "The crystal's structure or ground state is in some doubt; see the notes after the results.", "structure": {"cell": {"a": 7.028, "b": 7.741, "c": 8.561, "alpha": 73.01, "beta": 73.48, "gamma": 82.6}, "sites": [["N", "2i", 0.1998, 0.2166, 0.0289], ["H", "2i", 0.1098, 0.247, 0.9484], ["H", "2i", 0.1522, 0.1048, 0.1263], ["H", "2i", 0.1929, 0.3206, 0.0823], ["H", "2i", 0.3097, 0.6896, 0.0788], ["H", "2i", 0.3455, 0.1978, 0.9608], ["Am", "2i", 0.2283, 0.1308, 0.5094], ["P", "2i", 0.143, 0.537, 0.6401], ["P", "2i", 0.3249, 0.8058, 0.338], ["P", "2i", 0.3283, 0.7225, 0.8143], ["O", "2i", 0.0429, 0.3467, 0.3327], ["O", "2i", 0.1329, 0.9262, 0.3624], ["O", "2i", 0.1258, 0.3373, 0.6787], ["O", "2i", 0.2011, 0.8879, 0.7573], ["O", "2i", 0.2523, 0.6351, 0.0089], ["O", "2i", 0.271, 0.6002, 0.4484], ["O", "2i", 0.2826, 0.5602, 0.7488], ["O", "2i", 0.4112, 0.7944, 0.1599], ["O", "2i", 0.4518, 0.2574, 0.2414], ["O", "2i", 0.4608, 0.8669, 0.42]], "relaxed_in": "r²SCAN+rVV10", "starting_structure": "a guess, made by putting other elements into another crystal's structure, with its cell estimated from like compounds, by learned potentials and a fit to DFT's volumes"}, "values": {"mean_charges_e": {"N": -1.16, "H": 0.54, "Am": 2.28, "P": 3.87, "O": -1.54}, "charges_of_unlike_sites_e": {"H1": 0.48, "H2": 0.5, "H3": 0.51, "H4": 0.67, "H5": 0.54, "O1": -1.53, "O2": -1.54, "O3": -1.53, "O4": -1.54, "O5": -1.48, "O6": -1.61, "O7": -1.61, "O8": -1.53, "O9": -1.53, "O10": -1.54}, "mean_basin_volumes_Å3": {"N": 15.0, "H": 2.4, "Am": 16.9, "P": 2.9, "O": 15.9}}, "ground_state": {"method": "r²SCAN+rVV10", "program": "our DFT code", "energy_above_hull_meV_per_atom": 0, "magnetic_order": "ferromagnetic", "kind_of_order_is_decided_in_this_method": false}, "notes_on_the_results": {"notes": ["The remaining notes are on the crystal's structure and ground state.", "The magnetic order is undecided, since the lowest states are too close to rank with confidence.", "The gap depends on the order: in r²SCAN+rVV10 and on the same k-points, another state, with opposed spins and no net moment, has a gap that is 0.06 eV wider."]}, "run_times": {"this_property": ["Our DFT code, r²SCAN+rVV10 single point with Bader charges (40 atoms, 96 k-points, spin-polarised): 3.8 min on 16 vCPUs (Intel Xeon)."]}}